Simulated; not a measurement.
{"formula": "K2Na2Sn3S8", "space_group": "C2/c", "property": "orbital make-up of the electronic states", "method": {"name": "r²SCAN+rVV10, with Löwdin's projections of the states", "program": "our DFT code", "known_error": "In our tests on 61 crystals, our DFT code and VASP agreed within 0.05 eV on a centre and 1 point on a share nine times in ten, but another choice of orbitals often changes a share by 10 to 60% of itself, and typically moves a centre by 0.1 eV, or by 0.3 for an early metal's d and 0.7 for a metal's p."}, "notes": ["Our DFT code projects the states on free atoms' orbitals, made orthogonal by Löwdin's method, and our own script averages over energy, so counts and shares are approximate.", "A shell's centre is the mean energy of the middle 80% of its filled states, over all its element's atoms, and its marks are the means around their 10% and 90% points. Its count includes its share of the bonds, so a formally empty shell has one too.", "Energies are from the valence-band top, and states are counted down to −17 eV. A shell may have gaps between its marks, so its centre is a mean and needn't be a level. Weight in a distant band can pull a mark far out, and the centre too.", "The shares of the highest filled and the lowest empty state are means over any states that are degenerate with them. Those within 0.3 eV can differ, since a flatter band nearby can outweigh that state.", "The rest of the states lies in shells that aren't named, such as most elements' outer s, or in no orbital, as between the atoms. Most metals' empty p shells aren't projected on, so their neighbours' counts and shares take in part of that weight.", "These states are calculated without spin–orbit coupling, which would split Sn 5p.", "The remaining notes are on the crystal's structure and ground state.", "The gap in r²SCAN+rVV10 is typically 20 to 30% too narrow, by our tests."], "structure": {"cell": {"a": 11.219, "b": 7.486, "c": 18.382, "beta": 97.78}, "sites": [["K", "8f", 0.2492, 0.1593, 0.1172], ["Na", "8f", 0.1399, 0.3627, 0.6662], ["Sn", "4e", 0, 0.0971, 0.25], ["Sn", "8f", 0.1011, 0.1656, 0.4662], ["S", "8f", 0.0114, 0.1422, 0.9297], ["S", "8f", 0.0235, 0.3228, 0.3506], ["S", "8f", 0.1805, 0.0639, 0.7559], ["S", "8f", 0.1963, 0.4561, 0.5242]], "relaxed_in": "r²SCAN+rVV10", "starting_structure": "a calculated one from the Open Quantum Materials Database"}, "values": {"filled_shells": {"K 3p": {"electrons_per_atom": 6.0, "centre_eV": -12.4, "lower_mark_eV": -12.6, "upper_mark_eV": -12.0}, "Sn 5s": {"electrons_per_atom": 1.2, "centre_eV": -7.65, "lower_mark_eV": -13.0, "upper_mark_eV": -5.2}, "Sn 5p": {"electrons_per_atom": 2.0, "centre_eV": null, "lower_mark_eV": null, "upper_mark_eV": -1.8}, "S 3p": {"electrons_per_atom": 4.8, "centre_eV": -1.5, "lower_mark_eV": -4.2, "upper_mark_eV": -0.2}}, "shares_within_0.3_eV_of_the_valence_band_top_percent": {"S 3p": 97, "Sn 5p": 1, "the rest": 2}, "shares_within_0.3_eV_of_the_conduction_band_bottom_percent": {"S 3p": 49, "Sn 5s": 33, "Sn 5p": 4, "the rest": 15}, "shares_of_the_highest_filled_state_percent": {"S 3p": 97, "Sn 5p": 1, "the rest": 2}, "shares_of_the_lowest_empty_state_percent": {"S 3p": 33, "Sn 5s": 26, "Sn 5p": 4, "the rest": 37}}, "ground_state": {"method": "r²SCAN+rVV10", "program": "our DFT code", "energy_above_hull_meV_per_atom": 10, "magnetic_order": "none"}, "notes_on_the_results": {"notes": ["Part of Sn 5p lies far down, among the s bands, which pull its lower mark down to −12.1 eV, and can pull its centre too, which comes out at −5.22 eV, so neither is given as a value.", "The highest energy at which K 3p holds most of the states is −12.21 eV, with no empty range between that and the next filled states."]}, "run_times": {"this_property": ["Our DFT code, r²SCAN+rVV10 single point with density of states (30 atoms, 48 k-points, 243-point k-mesh for the density of states): 2.4 min on 16 vCPUs (Intel Xeon)."]}}